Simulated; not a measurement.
{"formula": "C18H18SiSn", "space_group": "P-1", "property": "spin–orbit splittings at the band edges", "method": {"name": "r²SCAN with spin–orbit coupling", "program": "dft", "known_error": "In our tests on 11 semiconductors with no atom heavier than tellurium, r²SCAN's split-off energies were typically 5% under the measured ones (in Carrier and Wei, arXiv:cond-mat/0403409), while its gaps are usually too narrow, and its spin splittings have had only one test against measurement (Sakano et al., arXiv:1205.3005)."}, "notes": ["The bands, and so the gap, were made self-consistent with spin–orbit coupling, with no atom moved.", "The crystal has an inversion, which with time reversal keeps every level twofold, so no band's spins are split.", "Coordinates of k are in the reciprocal axes of the conventional cell.", "The remaining notes are on the crystal's structure and ground state.", "In a crystal of molecules, the gap in r²SCAN+rVV10 was typically 35 to 45% narrower than by G₀W₀ in our tests."], "structure": {"cell": {"a": 9.543, "b": 9.631, "c": 10.403, "alpha": 72.58, "beta": 64.66, "gamma": 73.9}, "sites": [["Sn", "2i", 0.1566, 0.2065, 0.0727], ["Si", "2i", 0.2839, 0.3877, 0.1087], ["C", "2i", 0.0931, 0.7192, 0.8345], ["C", "2i", 0.0927, 0.2208, 0.802], ["C", "2i", 0.126, 0.2123, 0.6602], ["C", "2i", 0.1528, 0.5863, 0.7859], ["C", "2i", 0.181, 0.9803, 0.3465], ["C", "2i", 0.1994, 0.8039, 0.8187], ["C", "2i", 0.213, 0.9927, 0.1995], ["C", "2i", 0.2122, 0.1829, 0.8566], ["C", "2i", 0.212, 0.8443, 0.4342], ["C", "2i", 0.2759, 0.7182, 0.3754], ["C", "2i", 0.2785, 0.8654, 0.1416], ["C", "2i", 0.2801, 0.1666, 0.5712], ["C", "2i", 0.3095, 0.729, 0.2292], ["C", "2i", 0.3145, 0.5389, 0.7224], ["C", "2i", 0.3608, 0.7563, 0.7562], ["C", "2i", 0.3663, 0.1353, 0.7663], ["C", "2i", 0.4, 0.1282, 0.6242], ["C", "2i", 0.4185, 0.6243, 0.7076], ["H", "2i", 0.0281, 0.7423, 0.1301], ["H", "2i", 0.0315, 0.2414, 0.6201], ["H", "2i", 0.0736, 0.5178, 0.7964], ["H", "2i", 0.1294, 0.0773, 0.3948], ["H", "2i", 0.1573, 0.9087, 0.8535], ["H", "2i", 0.1867, 0.8366, 0.548], ["H", "2i", 0.2327, 0.5444, 0.0478], ["H", "2i", 0.2324, 0.3709, 0.2691], ["H", "2i", 0.2996, 0.6123, 0.4441], ["H", "2i", 0.305, 0.8712, 0.0278], ["H", "2i", 0.3068, 0.1608, 0.4603], ["H", "2i", 0.3606, 0.6312, 0.1829], ["H", "2i", 0.3585, 0.4355, 0.685], ["H", "2i", 0.4414, 0.8235, 0.7447], ["H", "2i", 0.4582, 0.3524, 0.0485], ["H", "2i", 0.4622, 0.106, 0.8049], ["H", "2i", 0.4556, 0.4107, 0.3429], ["H", "2i", 0.4796, 0.9061, 0.4456]], "relaxed_in": "r²SCAN+rVV10", "starting_structure": "a measured one from the Crystallography Open Database"}, "values": {"r²SCAN_gap_without_the_coupling_eV": 4.28, "r²SCAN_gap_with_the_coupling_eV": 4.28, "valence_top_at": "near k = (0.15, 0.44, 0.1)", "conduction_bottom_at": "near k = (0.08, 0, 0.02)", "valence_spin_splitting_meV": 0, "valence_spin_splitting_coefficient_α_eV_Å": 0, "conduction_spin_splitting_meV": 0, "conduction_spin_splitting_coefficient_α_eV_Å": 0}, "ground_state": {"method": "r²SCAN+rVV10", "program": "dft", "energy_above_hull_meV_per_atom": 226, "magnetic_order": "none"}, "notes_on_the_results": {"notes": ["Without the coupling, neither edge is a threefold level that lies clear of the other bands, so no split-off energy is given."]}, "run_times": {"this_property": ["r²SCAN single point, 2 runs (76 atoms): 16 s (12 k-points) and 47 s (48 k-points) on 16 vCPUs (Intel Xeon).", "r²SCAN single point with band energies, 2 runs (76 atoms, 12 k-points): 15 s (bands at 22 k-points) and 68 s (bands at 69 k-points) on 16 vCPUs (Intel Xeon).", "r²SCAN+SOC single point with band energies (76 atoms, 12 k-points, with a search for the band edges over many further k-points): 34 s on 16 vCPUs (Intel Xeon).", "Together these used 48 vCPU-minutes."]}}